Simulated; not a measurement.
{"formula": "K2PbMnBr6", "space_group": "R-3", "property": "altermagnetism and spin splitting", "method": {"name": "r²SCAN+U+rVV10 (U = 1.7 eV on Mn)", "program": "dft", "known_error": "Its classing of a given order agreed with a second analysis for all 137 antiferromagnets in our tests, so it is as sure as the calculated order and structure."}, "notes": ["These values belong to the calculated collinear order, which may well not be the real one, and another order would have others.", "The values leave out spin–orbit coupling.", "The remaining notes are on the crystal's structure and ground state.", "In our tests on five chlorides and bromides, the gap in r²SCAN with a U was up to 1.5 eV too narrow.", "With spin–orbit coupling a gap in r²SCAN+U+rVV10 is usually too narrow, so it needn't be nearer the real one than the gap without.", "r²SCAN+U+rVV10 can choose the wrong magnetic order, or give one to a crystal that really has none."], "structure": {"cell": {"a": 7.867, "c": 18.488}, "sites": [["K", "6c", 0, 0, 0.2729], ["Pb", "3a", 0, 0, 0], ["Mn", "3b", 0, 0, 0.5], ["Br", "18f", 0.026, 0.4196, 0.2485]], "relaxed_in": "r²SCAN+U+rVV10 (U = 1.7 eV on Mn)", "starting_structure": "a calculated one from the Alexandria database"}, "values": {"is_altermagnet": false, "largest_spin_moment_within_a_sphere_μB": 4.55}, "ground_state": {"method": "r²SCAN+U+rVV10", "program": "dft", "energy_above_hull_meV_per_atom": 45, "magnetic_order": "antiferromagnetic"}, "notes_on_the_results": {"notes": ["In the calculated order, spins are opposed in 1/3 of the Mn–Mn pairs at 7.66 Å and in 2/3 at 7.87 Å. The real crystal's pattern can be another.", "It isn't an altermagnet, since a translation takes one spin's atoms to the other's, which makes the two spins' bands the same at every k-point. None of the orders that were searched is one."]}}